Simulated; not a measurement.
{"formula": "Nb2Rh2GaSb", "space_group": "I-42d", "property": "elastic stiffness", "method": {"name": "r²SCAN, from the stresses under strains of about 1% with the atoms relaxed, at 0 K", "program": "dft", "known_error": "In our tests of r²SCAN on semiconductors and insulators without moments, the bulk modulus was typically 6% from the measured one (167 crystals), and the shear modulus 4%, mostly too high (57)."}, "notes": ["The constants are the independent ones, in Voigt's notation, with x along a and y in the plane of a and b.", "The first three moduli are a polycrystal's, as Hill's means of Reuss's and Voigt's bounds, and they give the sound speeds and the Debye temperature. The hydrostatic bulk modulus is a single crystal's, in the limit of zero pressure. The minimum conductivity is Cahill's estimate of what vibrations alone would carry in the same solid fully disordered, at high temperature, and isn't the crystal's.", "An elastically stable crystal can still have unstable vibrations.", "The values leave out spin–orbit coupling.", "The remaining notes are on the crystal's structure and ground state.", "In an intermetallic compound, boride, carbide or silicide of a transition metal, the gap in r²SCAN can be too wide as well as too narrow."], "values": {"bulk_modulus_GPa": 175, "shear_modulus_GPa": 71.5, "young_modulus_GPa": 189, "poisson_ratio": 0.32, "elastically_stable": true, "elastic_constants_GPa": {"C11": 256, "C12": 135, "C13": 134, "C33": 252, "C44": 80.1, "C66": 81.4}, "density_g_per_cm3": 8.68, "hydrostatic_bulk_modulus_GPa": 175, "bulk_modulus_bounds_GPa": [175, 175], "shear_modulus_bounds_GPa": [70.8, 72.3], "universal_anisotropy_index": 0.1, "bulk_over_shear_modulus": 2.44, "young_moduli_along_x_y_z_GPa": [162, 162, 159], "linear_compressibilities_along_x_y_z_per_TPa": [1.88, 1.88, 1.96], "longitudinal_sound_speed_km_per_s": 5.58, "transverse_sound_speed_km_per_s": 2.87, "mean_sound_speed_km_per_s": 3.21, "debye_temperature_K": 361, "minimum_lattice_thermal_conductivity_W_per_m_K": 0.9}, "structure": {"cell": {"a": 6.069, "c": 12.111}, "sites": [["Nb", "8c", 0, 0, 0.2441], ["Rh", "8d", 0.2461, 0.25, 0.125], ["Ga", "4a", 0, 0, 0], ["Sb", "4b", 0, 0, 0.5]], "relaxed_in": "r²SCAN", "starting_structure": "a calculated one from the Open Quantum Materials Database"}, "ground_state": {"method": "r²SCAN", "program": "dft", "energy_above_hull_meV_per_atom": 3, "magnetic_order": "none"}, "run_times": {"this_property": ["r²SCAN relaxation in a fixed cell for the elastic constants, 4 runs (12 atoms, 245 k-points, 4 steps): 25 to 46 s each on 16 vCPUs (AMD EPYC), summing to 2.3 min."]}}